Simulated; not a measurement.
{"formula": "Cu2HgI3Br", "space_group": "Cm", "property": "band gap", "method": {"name": "HSE06, without phonons or spin–orbit coupling, but for the values that name the coupling", "program": "dft", "known_error": "In our tests on 80 compounds of Cu or Ag, HSE06 missed the measured gap by 0.35 eV on average, and was usually too narrow."}, "notes": ["The change that spin–orbit coupling makes to the gap is from HSE06 made self-consistent with it.", "The remaining notes are on the crystal's structure and ground state.", "r²SCAN binds monovalent Cu in halides too weakly against divalent Cu and the metal, by 0.3 to 0.5 eV for each Cu atom in our tests against measurement. So it makes the real CuCl, CuBr and CuI unstable, and halides with less Cu too stable."], "values": {"band_gap_eV": 1.69, "gap_type": "direct", "valence_top_at": "Γ", "conduction_bottom_at": "Γ", "least_direct_gap_eV": 1.69, "band_gap_with_spin_orbit_eV": 1.51, "least_direct_gap_with_spin_orbit_eV": 1.51}, "structure": {"cell": {"a": 8.392, "b": 8.389, "c": 7.351, "beta": 123.77}, "sites": [["Cu", "4b", 0, 0.2446, 0], ["Hg", "2a", 0.0033, 0, 0.5073], ["I", "2a", 0.4071, 0, 0.7636], ["I", "4b", 0.3701, 0.2252, 0.2452], ["Br", "2a", 0.8757, 0, 0.7789]], "relaxed_in": "r²SCAN+rVV10", "starting_structure": "a calculated one from the Open Quantum Materials Database"}, "ground_state": {"method": "r²SCAN+rVV10", "program": "dft", "energy_above_hull_meV_per_atom": 19, "band_gap_eV": 0.75, "band_gap_with_spin_orbit_eV": 0.65, "magnetic_order": "none"}, "run_times": {"this_property": ["HSE06 single point with band energies (7 atoms, 75 k-points, bands at 4 k-points): 50 s on 16 vCPUs (Intel Xeon).", "HSE06 single point (7 atoms, 16 k-points): 14 s on 16 vCPUs (Intel Xeon).", "HSE06+SOC single point (7 atoms, 16 k-points): 95 s on 16 vCPUs (Intel Xeon).", "Together these used 42 vCPU-minutes."]}}